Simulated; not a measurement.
{"formula": "BaSbSe2F", "space_group": "P-1", "property": "Bader charges", "method": {"name": "r²SCAN+rVV10, with Bader's analysis of the density", "program": "our DFT code", "known_error": "In our tests on over 100 crystals, our DFT code's and VASP's mean charges of an element differed by 0.01 e in the median, and by about 0.3 e at most, in perchlorates, where our DFT code's match a calculation with all the electrons."}, "notes": ["Sites are numbered by element in the order of the structure's list, and are given only where an element's atoms differ by 0.05 e or more.", "A Bader charge is not an oxidation state: in a salt it's usually smaller, and in an alloy it also counts how the atoms share the space.", "Our own script averages the atoms' charges, and gives any maximum of the density on a bond between two like atoms of a non-metal or metalloid to those atoms.", "The values leave out spin–orbit coupling.", "The remaining notes are on the crystal's structure and ground state.", "The gap in r²SCAN+rVV10 is typically 20 to 30% too narrow, by our tests."], "caution": "The crystal's structure or ground state is in some doubt; see the notes after the results.", "structure": {"cell": {"a": 6.23, "b": 6.332, "c": 13.815, "alpha": 94.9, "beta": 85.35, "gamma": 90.18}, "sites": [["Ba", "2i", 0.228, 0.0154, 0.1065], ["Ba", "2i", 0.272, 0.4761, 0.8923], ["Sb", "2i", 0.2649, -0.0307, 0.6255], ["Sb", "2i", 0.2303, 0.621, 0.3747], ["Se", "2i", 0.1628, 1.0301, 0.3716], ["Se", "2i", 0.2124, 0.5282, 0.1956], ["Se", "2i", 0.2886, 0.957, 0.8055], ["Se", "2i", 0.3446, 0.3747, 0.6176], ["F", "2i", -0.0003, 0.746, 0.9982], ["F", "2i", 0.4999, 0.2489, 0.0016]], "relaxed_in": "r²SCAN+rVV10", "starting_structure": "a calculated one from the Alexandria database"}, "values": {"mean_charges_e": {"Ba": 1.6, "Sb": 0.96, "Se": -0.85, "F": -0.86}, "charges_of_unlike_sites_e": {"Se1": -0.72, "Se2": -0.98, "Se3": -0.98, "Se4": -0.72}, "mean_basin_volumes_Å3": {"Ba": 24.5, "Sb": 27.8, "Se": 34.3, "F": 14.4}}, "ground_state": {"method": "r²SCAN+rVV10", "program": "our DFT code", "energy_above_hull_meV_per_atom": 0, "magnetic_order": "none"}, "notes_on_the_results": {"notes": ["The remaining notes are on the crystal's structure and ground state.", "The crystal's relaxation moved far from the starting structure."]}, "run_times": {"this_property": ["Our DFT code, r²SCAN+rVV10 single point with Bader charges (20 atoms, 72 k-points): 31 s on 16 vCPUs (AMD EPYC)."]}}